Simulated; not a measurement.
{"formula": "MgAs2", "space_group": "I4_122", "property": "phonon spectrum", "method": {"name": "harmonic phonons by finite displacements in r²SCAN", "program": "The DFT code for the forces and phonopy 4.13 for the interpolation, with our own scripts for the force constants and sums", "known_error": "In our tests of r²SCAN on insulators without moments, the highest optical frequency at Γ, without any longitudinal shift, was typically 1.3% from the measured one (91 crystals) and the entropy at 298 K 1.2% (62), with nine in ten within about 6 and 4%, but one soft polar mode was 30% too low."}, "notes": ["The force constants are from frozen waves at 8 distinct wavevectors, on a superlattice that is at least 15 Å across.", "The LO–TO splitting is from Born charges and ε∞ found by perturbation theory with r²SCAN.", "The optical frequencies at Γ are without the shift of the longitudinal modes.", "The sums over the modes are given whether or not the crystal survives to each temperature, and leave out anharmonicity and thermal expansion.", "An instability between the calculated wavevectors could be missed, as could a weak one to a uniform strain.", "The Debye temperature is that of a Debye spectrum with the same mean frequency, and can lie far from the usual one, which rests on the sound waves.", "The dispersion's lines are in the reciprocal axes of the conventional cell, and run from Γ up to the wave that doubles the primitive cell. A point with * is interpolated, which is least sure for the lowest branches, and can make a real mode imaginary. At ζ = 0 the longitudinal modes have their shift for that direction.", "Wavevectors q are in the reciprocal axes of the conventional cell. After ≡ comes the shortest equivalent one.", "The remaining notes are on the crystal's structure and ground state.", "The gap in r²SCAN is typically 20 to 30% too narrow, by our tests."], "caution": "The crystal's structure or ground state is in some doubt; see the notes after the results.", "values": {"has_imaginary_modes": false, "highest_frequency_cm-1": 317, "optical_frequencies_at_gamma_cm-1": [85, 105, 105, 133, 184, 206, 206, 214, 228, 228, 246, 247, 280, 280, 287], "highest_longitudinal_frequency_at_gamma_cm-1": 317, "frequencies_at_zone_boundary_cm-1": {"q = (1/2, 1/2, 0)": [36, 52, 75, 84, 108, 126, 128, 161, 196, 213, 213, 228, 232, 247, 252, 273, 302, 306], "q = (0, 0, 1) ≡ (1, 0, 0)": [51, 66, 88, 88, 107, 120, 133, 133, 208, 211, 211, 221, 232, 232, 285, 289, 296, 296], "q = (1/2, 0, 1/2)": [66, 67, 81, 84, 103, 122, 132, 152, 189, 213, 217, 218, 230, 247, 260, 281, 287, 300]}, "dispersion_cm-1": {"(ζ, 0, 0)": {"ζ = 0": [0, 0, 0, 85, 105, 112, 133, 184, 206, 206, 214, 228, 231, 246, 247, 280, 287, 304], "ζ = 1/4*": [26, 30, 37, 83, 105, 114, 133, 176, 204, 209, 213, 227, 229, 246, 254, 276, 293, 303], "ζ = 1/2*": [46, 53, 66, 79, 106, 117, 133, 157, 203, 213, 213, 225, 230, 240, 266, 278, 298, 302], "ζ = 3/4*": [54, 63, 83, 83, 108, 119, 133, 138, 206, 212, 213, 222, 231, 234, 278, 284, 298, 299], "ζ = 1": [51, 66, 88, 88, 107, 120, 133, 133, 208, 211, 211, 221, 232, 232, 285, 289, 296, 296]}, "(ζ, ζ, 0)": {"ζ = 0": [0, 0, 0, 85, 105, 112, 133, 184, 206, 206, 214, 228, 231, 246, 247, 280, 287, 304], "ζ = 1/8*": [10, 19, 32, 84, 105, 113, 133, 180, 205, 208, 214, 227, 231, 247, 248, 278, 291, 304], "ζ = 1/4*": [21, 35, 60, 81, 106, 117, 132, 172, 201, 210, 213, 227, 232, 247, 250, 275, 298, 303], "ζ = 3/8*": [32, 48, 77, 79, 107, 122, 130, 165, 197, 212, 213, 227, 232, 247, 251, 273, 302, 304], "ζ = 1/2": [36, 52, 75, 84, 108, 126, 128, 161, 196, 213, 213, 228, 232, 247, 252, 273, 302, 306]}, "(0, 0, ζ)": {"ζ = 0": [0, 0, 0, 91, 105, 105, 133, 184, 206, 206, 214, 228, 228, 246, 247, 280, 280, 317], "ζ = 1/4*": [36, 51, 68, 102, 107, 111, 118, 166, 173, 213, 218, 220, 232, 251, 263, 278, 292, 305], "ζ = 1/2*": [54, 76, 80, 90, 92, 121, 143, 168, 169, 213, 217, 218, 232, 234, 277, 278, 286, 300], "ζ = 3/4*": [59, 74, 75, 76, 97, 120, 134, 180, 201, 202, 213, 225, 228, 233, 267, 274, 285, 306], "ζ = 1": [51, 66, 88, 88, 107, 120, 133, 133, 208, 211, 211, 221, 232, 232, 285, 289, 296, 296]}}, "density_of_states": {"bin_width_cm-1": 20, "percent_of_modes": [0, 1, 6, 10, 7, 8, 7, 3, 3, 3, 14, 12, 4, 8, 9, 4]}, "mean_frequency_cm-1": 180, "mean_frequency_by_element_cm-1": {"Mg": 218, "As": 161}, "debye_temperature_of_the_mean_frequency_K": 345, "widest_gap_cm-1": 0, "zero_point_energy_meV_per_atom": 33.4, "vibrational_free_energy_meV_per_atom": {"50 K": 33, "100 K": 29, "200 K": 10, "298 K": -19, "600 K": -150, "1000 K": -384}, "vibrational_entropy_J_per_K_mol_atoms": {"50 K": 3.8, "100 K": 11.1, "200 K": 23.9, "298 K": 32.8, "600 K": 49.6, "1000 K": 62.2}, "isochoric_heat_capacity_J_per_K_mol_atoms": {"50 K": 6.9, "100 K": 14.8, "200 K": 21.3, "298 K": 23.2, "600 K": 24.5, "1000 K": 24.8}, "isochoric_specific_heat_at_298_K_J_per_g_K": 0.399, "mean_on_site_force_constant_N_per_m": {"Mg": 76, "As": 140}, "rms_displacement_along_one_axis_at_298_K_Å": {"Mg": 0.122, "As": 0.105}, "rms_displacement_along_one_axis_at_0_K_Å": {"Mg": 0.063, "As": 0.044}, "rms_displacement_by_axis_at_298_K_Å": {"Mg": {"c": 0.109, "perpendicular to c": 0.129}, "As": {"c": 0.102, "perpendicular to c": 0.107}}}, "structure": {"cell": {"a": 7.945, "c": 4.602}, "sites": [["Mg", "4a", 0, 0, 0], ["As", "8f", 0.4432, 0.25, 0.125]], "relaxed_in": "r²SCAN", "starting_structure": "a calculated one from the Alexandria database"}, "ground_state": {"method": "r²SCAN", "program": "dft", "energy_above_hull_meV_per_atom": 46, "magnetic_order": "none"}, "notes_on_the_results": {"notes": ["The zone's boundary is listed only where a wave doubles the cell. The softest mode there has 92% of its kinetic energy on As, and moves the atoms mostly perpendicular to c.", "The spectrum has no gap wider than 6 cm⁻¹.", "The remaining notes are on the crystal's structure and ground state.", "Only estimates put some other structures of this formula higher, so one may still be lower. They rest on stored DFT results in the DFT code's r²SCAN+rVV10, shifted by a fit to the scale of the DFT code's r²SCAN. Only the shift depends on structures that a learned potential relaxed."]}, "run_times": {"this_property": ["r²SCAN single point, 7 runs (6 atoms, 192 k-points): 12 to 25 s each on 4 vCPUs (AMD EPYC), summing to 2.4 min.", "r²SCAN single point, 40 runs: from 11 s (12 atoms, 96 k-points) to 56 s (36 atoms, 32 k-points) on 16 vCPUs (AMD EPYC), summing to 17 min.", "r²SCAN DFPT permittivity and Born charges with their ground state (6 atoms, 160 k-points, 640-point k-mesh for the density and further k-points of its own for the field's response): 70 s on 4 vCPUs (AMD EPYC).", "phonopy, phonon spectrum and thermal properties from given force constants (6 atoms): 2 s on 4 vCPUs (AMD EPYC).", "phonopy, phonon density of states from given force constants (6 atoms): 2 s on 4 vCPUs (AMD EPYC).", "phonopy, phonon dispersion from given force constants (6 atoms): 2 s on 4 vCPUs (AMD EPYC).", "Together these used 4.9 vCPU-hours."]}}